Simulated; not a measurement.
{"formula": "NiGeTe", "space_group": "P2_1/c", "property": "relaxed structure and formation energy", "method": {"name": "r²SCAN", "program": "dft", "known_error": "On compounds other than oxides and halides in our tests, it missed measured formation enthalpies by 0.06 eV per atom and volumes by 1.6% on average. Its competing phases and elements may have used any of our builds. Put on one zero, their energies agreed within 0.13 meV per atom in nine of ten, but about one magnetic run in fifty ended in another state."}, "notes": ["A learned potential took the relaxation's first steps, and DFT finished it. No distortion of lower symmetry was looked for, except any that an order of spins or orbitals brings, so the crystal may be unstable against one.", "The values with spin–orbit coupling rest on a further run, with no atom moved. All the others leave it out.", "The hull is built from a list of measured and predicted phases of these elements, in the same method. Most of those were relaxed by a learned potential and then loosely by DFT, which in a few left the potential's cell as it was.", "In our tests the cohesive energies of 22 transition metals missed by 0.4 eV per atom on average, and a compound carries its elements' errors in proportion.", "The states at the Fermi level are averaged over about 0.1 eV.", "The formation energy is relative to ferromagnetic fcc Ni, diamond Ge and trigonal Te."], "values": {"formation_energy_eV_per_atom": -0.173, "energy_above_hull_meV_per_atom": 33, "cohesive_energy_eV_per_atom": 3.77, "band_gap_eV": 0.0, "states_at_fermi_level_per_eV_per_atom": 0.23, "unenhanced_sommerfeld_coefficient_mJ_per_K2_per_mol_of_atoms": 0.54, "density_g_per_cm3": 7.52, "volume_Å3_per_atom": 19.06, "magnetic_order": "none", "formation_energy_with_spin_orbit_eV_per_atom": -0.17, "band_gap_with_spin_orbit_eV": 0.0, "states_at_fermi_level_with_spin_orbit_per_eV_per_atom": 0.23, "dimensions_of_bonding": 3, "is_polar": false, "nearest_neighbours_Å": {"Ni–Ge": 2.39, "Ni–Te": 2.54}, "neighbours": {"Ni": "3 Ge (1 at 2.39 and 2 at 2.40 Å) and 3 Te (1 at 2.54, 1 at 2.57 and 1 at 2.62 Å)", "Ge": "3 Ni (1 at 2.39 and 2 at 2.40 Å), 2 Te at 2.73 and 3.23 Å and 1 Ge at 3.07 Å [3 more Te at 3.53 to 3.64 Å]", "Te": "3 Ni (1 at 2.54, 1 at 2.57 and 1 at 2.62 Å) and 2 Ge at 2.73 and 3.23 Å"}, "shortest_distances_of_other_pairs_Å": {"Ni–Ni": 3.7}, "lowest_mixture_of_other_formulas": [{"formula": "NiGe", "space_group": "Pnma", "share_of_atoms": 0.444, "formation_energy_eV_per_atom": -0.263, "structure_is_from": "the Materials Project"}, {"formula": "NiTe2", "space_group": "P-3m1", "share_of_atoms": 0.333, "formation_energy_eV_per_atom": -0.225, "structure_is_from": "the Materials Project"}, {"formula": "GeTe", "space_group": "R-3m", "share_of_atoms": 0.222, "formation_energy_eV_per_atom": -0.066, "structure_is_from": "Alexandria"}], "energy_above_that_mixture_meV_per_atom": 33}, "structure": {"cell": {"a": 6.277, "b": 6.08, "c": 6.236, "beta": 106.08}, "sites": [["Ni", "4e", 0.2378, 0.0141, 0.2526], ["Ge", "4e", 0.1279, 0.1413, 0.8732], ["Te", "4e", 0.3447, 0.6311, 0.1557]], "relaxed_in": "r²SCAN", "before_relaxation": {"source": "a calculated one from the Alexandria database", "space_group": "P2_1/c", "cell": {"a": 6.335, "b": 6.138, "c": 6.273, "beta": 106.67}, "sites": [["Ni", "4e", 0.2387, 0.0137, 0.2516], ["Ge", "4e", 0.128, 0.1441, 0.8707], ["Te", "4e", 0.3464, 0.6325, 0.1551]]}}, "notes_on_the_results": {"notes": ["Through its 3 Te, Ni shares an edge with 1 Ni, and corners with 4 Ni (Ni–Te–Ni 121 to 122°). That count leaves out Ge.", "Another structure of this formula, one built by analogy in space group Pbca, lies 7 meV per atom below the crystal. That structure has a formation energy of −0.181 eV per atom and 18.8 Å³ per atom, and is listed with 24 atoms in its primitive cell. On its own mesh of k-points, that structure's gap is zero in r²SCAN.", "No lower state came from starting with parallel spins.", "It has no gap, as the valence and conduction bands overlap, by at least 0.67 eV.", "With spin–orbit coupling it has no gap, as the valence and conduction bands overlap by at least 0.68 eV. Without it there is none, as they overlap by at least 0.67 eV. The two overlaps come from different k-points, so a change in them needn't all be the coupling's."]}, "run_times": {"relaxation_and_ground_state": ["The learned potential PET-OMat, first guess at the structure, which DFT may not use (12 atoms): 8 s on 4 vCPUs (AMD EPYC).", "r²SCAN single point, 2 runs (12 atoms): 22 s (36 k-points, spin-polarised) and 22 s (144 k-points, light settings) on 4 vCPUs (Intel Xeon).", "r²SCAN single point, 3 runs (12 atoms): from 11 s (144 k-points, spin-polarised, light settings) to 14 s (392 k-points) on 16 vCPUs (AMD EPYC), summing to 36 s.", "r²SCAN relaxation (12 atoms, 150 k-points, 6 steps): 16 s on 16 vCPUs (AMD EPYC).", "r²SCAN single point with band energies, 3 runs (12 atoms, 192 k-points): from 9 s (bands at 62 k-points) to 26 s (bands at 309 k-points) on 16 vCPUs, summing to 46 s.", "r²SCAN single point with density of states (12 atoms, 90 k-points, 720-point k-mesh for the density of states): 13 s on 16 vCPUs (AMD EPYC).", "r²SCAN+SOC single point with density of states (12 atoms, 90 k-points, 720-point k-mesh for the density of states): 64 s on 16 vCPUs (AMD EPYC).", "r²SCAN+SOC single point with band energies (12 atoms, 90 k-points, bands at 16 k-points): 15 s on 16 vCPUs (AMD EPYC).", "Together these used 54 vCPU-minutes."]}}